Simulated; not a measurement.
{"formula": "LaAg(SO4)2", "space_group": "P-3m1", "property": "effective masses", "method": {"name": "r²SCAN without spin–orbit coupling or phonons, as the bare bands' conductivity masses, averaged over each edge's carriers at 300 K", "program": "The DFT code and BoltzTraP2 26.3.1"}, "notes": ["A carrier's mass is the harmonic mean over directions.", "The distance to the next band is the least at one k-point, among the states within 0.1 eV of the edge.", "Values are capped at 50 mₑ. A heavier mass is only rough, and the interpolation's noise can make it far too light.", "The remaining notes are on the crystal's structure and ground state.", "r²SCAN puts Cu's and Ag's filled d levels too high, so such a compound's gap is typically 0.8 to 1.5 eV too narrow, and can close."], "caution": "Some of these results are doubtful; see the notes after them.", "structure": {"cell": {"a": 5.2, "c": 7.7}, "sites": [["Ag", "1a", 0, 0, 0], ["La", "1b", 0, 0, 0.5], ["S", "2d", "1/3", "2/3", 0.3055], ["O", "2d", "1/3", "2/3", 0.4998], ["O", "6i", 0.1777, 0.8223, 0.2456]], "relaxed_in": "r²SCAN", "starting_structure": "a calculated one from the Alexandria database"}, "values": {"electron_mass_mₑ": "over 50", "electron_masses_by_direction_mₑ": {"in the ab plane": "over 50", "along c": "over 50"}, "electron_density_of_states_mass_mₑ": 46, "effective_density_of_conduction_states_at_300_K_per_cm3": 7.8e+21, "conduction_bottom_at": "K", "distance_to_the_next_conduction_band_eV": 0.0, "hole_mass_mₑ": 12, "hole_masses_by_direction_mₑ": {"in the ab plane": 11, "along c": 18}, "hole_density_of_states_mass_mₑ": 22, "effective_density_of_valence_states_at_300_K_per_cm3": 2.5e+21, "valence_top_at": "M", "distance_to_the_next_valence_band_eV": 0.0}, "ground_state": {"method": "r²SCAN", "program": "dft", "energy_above_hull_meV_per_atom": 45, "magnetic_order": "none"}, "notes_on_the_results": {"notes": ["The conduction band comes within 0.02 eV of its bottom at M too.", "Electrons, whose edge lies at K: 150 mₑ in the ab plane and 4400 along c, with a harmonic mean of 220. Their band comes within 0.02 eV of that edge at M, where the gap counts as direct. Their density-of-states mass, with all bands and valleys, is 45.8 mₑ. At the edge's own wavevector, the next band lies 0.10 eV higher. Among the states within 0.1 eV of the edge, that vertical distance falls to zero.", "HSE06 puts the conduction bottom at Γ, so the electrons' masses may differ from these.", "With spin–orbit coupling the conduction bottom is at A, so the electrons' masses may differ from these.", "With spin–orbit coupling the valence top is at A, so the holes' masses may differ from these.", "The remaining notes are on the crystal's structure and ground state.", "The crystal lies 45 meV per atom above another structure of this formula, one built by analogy with a form of NaLaS₂O₈, in space group P-1."], "on_the_method": {"known_error": "We have no test on bands as narrow as its electrons' and holes', whose masses depend strongly on the functional, and whose real carriers often hop as small polarons."}}, "run_times": {"this_property": ["r²SCAN single point with band energies (12 atoms, 75 k-points, bands at 50 k-points): 14 s on 4 vCPUs (Intel Xeon).", "r²SCAN single point with band energies, 3 runs (12 atoms, 75 k-points): from 10 s (bands at 133 k-points) to 15 s (bands at 320 k-points) on 16 vCPUs (Intel Xeon), summing to 40 s.", "BoltzTraP2, band interpolation and Boltzmann transport (12 atoms, 10 bands, 143 irreducible k-points): 7 s on 4 vCPUs (AMD EPYC).", "Together these used 12 vCPU-minutes."]}}